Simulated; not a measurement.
{"fragment": "CH3N", "formula": "CH3N", "face": "Ru(0001)", "about": "Part of a network of reactions for the thermal atomic layer deposition of Ru on itself. The slab was cut from the crystal at rev-vdW-DF2's lattice (a = 2.711, c = 4.276 Å), and is 6.4 Å thick, with its lowest 50% of atoms held. In rev-vdW-DF2's tests of this slab with Cl, CO and an adatom, a finer k-mesh than the energies' moved an energy of adsorption by up to 0.01 eV (0.5%), a wider cell (where the site was the same) by 0.01 eV (0.6%), and more held layers by 0.07 eV (3.3%), where the percentages are of those energies' mean size.", "method": "Plane-wave PAW DFT. rev-vdW-DF2 made the structures and vibrations, from starts that learned potentials proposed, and r²SCAN+rVV10, optB88-vdW and RPBE are single points on those structures. optB88-vdW is close kin to rev-vdW-DF2, so their agreement shows little, and RPBE has no dispersion, so it binds large fragments too weakly. A star marks what is adsorbed. Each fragment is alone in its cell on a clean face, where a film that grows is crowded and rough. Energies are electronic, with no zero-point energy unless they say so. The slab is Ru64, with its lowest 32 atoms held, in a cell of 1.02 nm² by 22.5 Å, with a dipole correction. Its k-mesh is 2×2 shifted for structures and 3×3 shifted for energies, which are extrapolated from a Gaussian smearing of 0.2 eV. Each energy had a search for lower electronic states. rev-vdW-DF2's also tested for a magnet, and the other methods have spin only where it found one. Free molecules and solids were relaxed in rev-vdW-DF2 too, in cells and meshes of their own, and each method has one cutoff for them and the slab. Atoms count as bonded within 1.22 times the sum of their covalent radii plus 0.1 Å, and hollows of different stacking aren't told apart. Wavenumbers are with the slab held still, so by the reduced mass the stretch of a bond to one of its atoms is too low, by up to about half where that atom is much the lighter.", "search": "The learned potential PET-MAD relaxed 40 starts, which were made by docking it at random sites. It then tried 16 changes to the lowest. Another learned potential relaxed 96 more starts. DFT relaxed 2 of the proposed structures.", "known_errors": ["Against 9 binding energies of H, O and small molecules on Ru, Rh and Ir, derived from measurements, the mean absolute error was 0.33 eV (29% of the mean size) in rev-vdW-DF2, 0.49 (43%) in r²SCAN+rVV10, 0.33 (29%) in optB88-vdW and 0.29 (25%) in RPBE. In rev-vdW-DF2, all of them were too strong. RPBE's error is mostly that of NH₃ and two alkanes, which it binds too weakly or not at all. In rev-vdW-DF2, 7 differences between them of over 0.2 eV (0.61 on average) were 25% off, and 100% had the right sign. So rev-vdW-DF2 missed our pass mark (0.2 eV and 25%, with differences under 50% off and 85% right in sign). Trends between faces are barely tested. No measured case had a halogen, a precursor or a large ligand, or was on Mo or a compound.", "A random 75 early fragments were searched again, about three times as hard and from another seed. In rev-vdW-DF2 that found a state over 0.1 eV lower (3% of a mean formation energy) in 6 of them, by at most 0.8 eV. The larger ones among them had had about 50 to 65 starts on PET-MAD, where later ones have 112."], "first_starts_that_became_something_else_on_PET-MAD": {"CN* + 3 H*": 3}, "formation_energy_eV": {"reaction": "CH4(g) + NH3(g) → CH3N* + 2 H2(g)", "rev-vdW-DF2": -0.16, "r²SCAN+rVV10": -0.1, "optB88-vdW": -0.17, "RPBE": 0.7, "range": "0.87 eV, 308% of their mean size (0.07 eV without RPBE)", "signs": "differ, but only by RPBE's"}, "in_rev-vdW-DF2": {"bonded": "N to 3 Ru", "bonds_to_the_slab_Å": {"N5–Ru(s)": [2.01, 2.02, 2.02]}, "own_bonds_Å": {"C1–H2": 1.1, "C1–H3": 1.1, "C1–H4": 1.1, "C1–N5": 1.46}, "bader_charge_e": -0.57, "bader_charges_e": {"C1": 0.32, "H2": 0.03, "H3": 0.03, "H4": 0.03, "N5": -0.99}, "work_function_eV": {"clean": 5.3, "with_it": 4.83}, "d_band_centre_of_the_bonded_atoms_when_clean_eV": -1.46, "largest_move_of_a_slab_atom_Å": 0.11, "wavenumbers_cm-1": "133 145 146 364 442 444 1027 1065 1066 1371 1414 1414 2913 2990 2991", "poses_and_their_eV_above_it_on_the_structures_mesh": [["N to 3 Ru", 0.0], ["N to 3 Ru", 0.29]], "structure_Å": "C1 0.00 0.00 2.71; H2 0.90 0.50 3.08; H3 -0.89 0.53 3.08; H4 -0.02 -1.04 3.08; N5 0.00 0.00 1.24; Ru(s) -1.42 -0.82 0.08; Ru(s) 0.00 1.64 0.08; Ru(s) 1.42 -0.82 0.07"}, "run_times": ["a search for a fragment's poses with the learned potential PET-MAD (69 atoms): 126 s on 16 vCPUs (AMD EPYC).", "relaxations with a learned potential, and not DFT (69 atoms): 13 s on one shared H100.", "rev-vdW-DF2 relaxation of a slab, 3 runs (64 to 69 atoms): 29 to 94 s each on 16 vCPUs (AMD EPYC).", "rev-vdW-DF2 single point on a slab, with a search for lower electronic states, 3 runs (64 to 69 atoms): 16 to 365 s each on 16 vCPUs (AMD EPYC).", "r²SCAN+rVV10 single point on a slab, with a search for lower electronic states, 2 runs (64 to 69 atoms): 130 to 195 s each on 16 vCPUs (AMD EPYC).", "optB88-vdW single point on a slab, with a search for lower electronic states, 2 runs (64 to 69 atoms): 32 to 77 s each on 16 vCPUs (AMD EPYC).", "RPBE single point on a slab, with a search for lower electronic states, 2 runs (64 to 69 atoms): 24 to 53 s each on 16 vCPUs (AMD EPYC).", "rev-vdW-DF2 force constants of an adsorbate by finite differences in the DFT code (69 atoms): 448 s on 16 vCPUs (AMD EPYC)."]}